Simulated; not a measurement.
{"formula": "Ba2Cu2Te4O11Br2", "space_group": "P-1", "property": "magnetic ground state among collinear orders", "method": {"name": "r²SCAN+U (U = 3 eV on Cu)", "program": "dft", "known_error": "It can choose the wrong order, or give one to a crystal that really has none, and on three antiferromagnets of divalent Cu in our tests, r²SCAN with a U made the strongest coupling 1.3 to 1.9 times the measured one. Its competing phases and elements may have used any of our builds. Put on one zero, their energies agreed within 0.13 meV per atom in nine of ten, but about one magnetic run in fifty ended in another state."}, "notes": ["The moments are spins alone, and a site's is that within a sphere whose radius is about 0.4 of its atom's shortest bond.", "A label such as Cu1 counts that element's sites, in the structure's order.", "The values with spin–orbit coupling rest on a further run, with no atom moved and the spins started along c. All the others leave it out.", "In our tests on ten oxides and oxychlorides of divalent Cu, the gap in r²SCAN with a U missed measured ones by 0.4 eV on average, and was from 1.0 too narrow to 0.4 too wide."], "caution": "Some of these results are doubtful; see the notes after them.", "structure": {"cell": {"a": 9.306, "b": 9.308, "c": 9.51, "alpha": 99.66, "beta": 99.56, "gamma": 108.33}, "sites": [["Ba", "2i", 0.2317, 0.4818, 0.4308], ["Ba", "2i", 0.2652, 0.0175, 0.5701], ["Cu", "2i", 0.0507, 0.3005, 0.7011], ["Cu", "2i", 0.4509, 0.2011, 0.3005], ["Te", "2i", 0.0428, 0.067, 0.2156], ["Te", "2i", 0.2039, 0.6958, 0.7997], ["Te", "2i", 0.3151, 0.7927, 0.213], ["Te", "2i", 0.4441, 0.4588, 0.8048], ["Br", "2i", 0.1085, 0.3558, 0.0454], ["Br", "2i", 0.3316, 0.0841, 0.956], ["O", "2i", 0.008, 0.0767, 0.6661], ["O", "2i", 0.0387, 0.7989, 0.6768], ["O", "2i", 0.0721, 0.5071, 0.6669], ["O", "2i", 0.1726, 0.739, 0.3299], ["O", "2i", 0.2448, 0.1765, 0.3357], ["O", "2i", 0.2591, 0.3219, 0.6723], ["O", "2i", 0.3254, 0.761, 0.6659], ["O", "2i", 0.3462, 0.5995, 0.8882], ["O", "2i", 0.4265, 0.993, 0.3313], ["O", "2i", 0.4492, 0.7076, 0.3124], ["O", "2i", 0.4868, 0.424, 0.3297]], "relaxed_in": "r²SCAN+U (U = 3 eV on Cu)", "starting_structure": "a calculated one from the Materials Project"}, "values": {"magnetic_order": "ferrimagnetic", "kind_of_order_is_decided_in_this_method": true, "net_moment_μB_per_formula_unit": 0.0, "site_moments_μB": {"Cu1": 0.7, "Cu2": -0.7, "O1": 0.06, "O3": 0.06, "O4": 0.05, "O5": -0.06, "O6": 0.06, "O7": -0.06, "O9": -0.06, "O11": -0.06}, "with_spin_orbit": {"sizes_of_spin_moments_μB": {"Cu": 0.7}}, "without_it_on_the_same_k_points": {"sizes_of_spin_moments_μB": {"Cu": 0.7}}, "list_of_orders": [{"order": "spins opposed in all of the Cu1–Cu2 pairs at 5.44 Å, none of the Cu2–Cu2 pairs at 5.90 Å, half of the Cu1–Cu2 pairs at 5.91 Å and all of the Cu1–Cu1 pairs at 6.63 Å", "energy_meV_per_magnetic_atom": -9.4}, {"order": "spins opposed in all of the Cu1–Cu2 pairs at 5.44 Å, all of the Cu2–Cu2 pairs at 5.90 Å, half of the Cu1–Cu2 pairs at 5.91 Å and none of the Cu1–Cu1 pairs at 6.63 Å", "energy_meV_per_magnetic_atom": -9.4}, {"order": "spins opposed in all of the Cu1–Cu2 pairs at 5.44 Å, all of the Cu2–Cu2 pairs at 5.90 Å, half of the Cu1–Cu2 pairs at 5.91 Å and all of the Cu1–Cu1 pairs at 6.63 Å", "energy_meV_per_magnetic_atom": -9.4}, {"order": "the ground state's order (spins opposed in all of the Cu1–Cu2 pairs at 5.44 Å, none of the Cu2–Cu2 pairs at 5.90 Å, all of the Cu1–Cu2 pairs at 5.91 Å and none of the Cu1–Cu1 pairs at 6.63 Å)", "energy_meV_per_magnetic_atom": -9.0}, {"order": "parallel spins", "energy_meV_per_magnetic_atom": 0}]}, "ground_state": {"method": "r²SCAN+U", "program": "dft", "energy_above_hull_meV_per_atom": 0}, "notes_on_the_results": {"notes": ["By their coarse meshes of k-points, the list's energies can be several meV off.", "Its opposed Cu moments are equal, as in an antiferromagnet, and it counts as ferrimagnetic only because no symmetry relates their sites. Spins are opposed in all of the Cu1–Cu2 pairs at 5.44 Å and in all at 5.46 Å.", "No state is clearly lower than this one, of those found from 36 collinear starts. The list's distances and energies, per Cu, are from rougher runs with fewer k-points, on the structure relaxed from parallel spins. With the two compared states relaxed and with the full k-points, this state lies 9.0 meV per Cu below parallel spins. The list leaves out further states, from −9.4 up.", "The electrons with a U may settle in several states, and this is the lowest that a search found in this cell."]}}